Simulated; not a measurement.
{"material": "amorphous Mg₂Ta₂O₇ on SiGe", "family": "amorphous insulators on silicon, germanium and other cubic channels", "design": {"channel": "SiGe", "host": "Mg", "guest": "Ta", "share": 0.5, "nitrogen": 0}, "what": "one cell of amorphous Mg₂Ta₂O₇", "formula": "Mg20Ta20O70", "method": "Quenched from the melt with the learned potential PET-MAD, which also gave the vibrations, and relaxed with its cell in r²SCAN (our DFT code). The gap with vibrations is from one snapshot, so its difference from the gap at rest is noisy. A gap is at Γ. It passes over one filled level for every 20 anions, and up to as many empty ones that are spread over fewer than ten atoms. The optical permittivity is from r²SCAN in VASP.", "check_against_measurements": {"summary": "This method failed its check, against internal photoemission from one group on 12 channels and photoemission from seven groups on silicon. Between channels, a change in the insulator's conduction edge over the channel's valence edge was 0.68 eV off (root mean square), where 0.5 was allowed and predicting no change gives 0.70. A change of insulator was 0.69 eV off for electrons, against 0.64, and 0.87 for holes, against 0.92. Without silica, both were about twice as far off as predicting no change. Against internal photoemission, the conduction edges of insulators other than silica lay 0.5 eV too low on silicon, on average, and 0.5 eV too high on germanium. Barriers for holes were 0.7 eV too high on average, and Al₂O₃'s and HfO₂'s on silicon 0.9 to 2.3 eV too high. Nine of the alloy channels weren't compared, SiGe among them. The channel's gap, which the barrier for electrons subtracts, is unchecked, as are the density, the permittivity and the bonds.", "properties": {}}, "caveats": ["By our own rule, a cell is partly crystallised if its cations' strongest Bragg peak is over half a perfect crystal's. Glassy ones have 0.15 to 0.4 of it, and some lie between.", "The hybrid's gaps of these glasses can miss those of real films by about 2 eV either way. Silica's is 9.9 eV against a measured 8.9 (Afanas'ev and Stesmans, 2000)."], "quench_ps": 14.1, "partly_crystallised": false, "density_g_cm3": 6.104, "optical_permittivity_zz": 3.459, "gap_ev": {"r2scan": 4.539, "hse06": 5.657, "dielectric_dependent_pbe0": 6.804, "dielectric_dependent_pbe0_with_vibrations": 6.489}, "cations": {"Mg": {"anions_around": 4.9, "median_bond_angstrom": 2.038}, "Ta": {"anions_around": 5.8, "median_bond_angstrom": 1.955}}, "largest_force_left_ev_angstrom": 0.041, "structure_from_learned_potential": {"lattice_angstrom": [[11.336, 0.0, 0.0], [0.0, 11.336, 0.0], [0.0, 0.0, 11.336]], "sites_fractional": [["Mg", 0.6823, 0.4941, 0.4069], ["O", 0.7576, 0.5203, 0.2479], ["O", 0.1646, 0.4372, 0.2372], ["Mg", 0.0017, 0.6541, 0.7709], ["O", 0.0599, 0.1137, 0.1354], ["O", 0.9743, 0.132, 0.8974], ["O", 0.8728, 0.9614, 0.72], ["Ta", 0.3409, 0.4224, 0.0564], ["O", 0.5489, 0.7906, 0.3313], ["O", 0.6662, 0.2385, 0.5616], ["O", 0.6083, 0.6787, 0.1181], ["O", 0.0574, 0.6381, 0.0749], ["O", 0.4712, 0.9135, 0.9906], ["O", 0.875, 0.8445, 0.2989], ["Ta", 0.8455, 0.9544, 0.4142], ["Mg", 0.2961, 0.9904, 0.658], ["Ta", 0.184, 0.0084, 0.1732], ["O", 0.3478, 0.0245, 0.1962], ["Mg", 0.8507, 0.6674, 0.2793], ["Ta", 0.1339, 0.7983, 0.4261], ["O", 0.6652, 0.4639, 0.7972], ["Mg", 0.4106, 0.068, 0.932], ["Mg", 0.1788, 0.8259, 0.84], ["O", 0.4016, 0.5678, 0.6298], ["Ta", 0.6168, 0.1878, 0.3967], ["O", 0.0844, 0.3202, 0.0346], ["O", 0.1225, 0.8682, 0.1014], ["O", 0.7498, 0.8831, 0.5226], ["O", 0.9912, 0.4989, 0.8491], ["Ta", 0.0427, 0.4837, 0.0026], ["Ta", 0.443, 0.4274, 0.5039], ["O", 0.2, 0.2261, 0.7835], ["O", 0.6189, 0.7456, 0.6532], ["O", 0.7568, 0.6501, 0.4456], ["Mg", 0.6276, 0.7632, 0.4817], ["Mg", 0.5584, 0.5932, 0.7222], ["O", 0.5227, 0.1761, 0.0019], ["Ta", 0.8997, 0.6176, 0.5349], ["O", 0.6371, 0.9566, 0.1374], ["O", 0.7106, 0.3264, 0.3454], ["O", 0.6225, 0.2423, 0.7742], ["Ta", 0.1309, 0.1098, 0.8695], ["Mg", 0.9868, 0.3972, 0.6864], ["O", 0.9706, 0.5829, 0.3877], ["O", 0.3761, 0.7551, 0.1872], ["Mg", 0.2188, 0.7045, 0.1252], ["Mg", 0.38, 0.1929, 0.2599], ["Ta", 0.6483, 0.1122, 0.0866], ["Ta", 0.4986, 0.6578, 0.2396], ["O", 0.8367, 0.7042, 0.0897], ["Mg", 0.8217, 0.1143, 0.7966], ["O", 0.1512, 0.7086, 0.2869], ["O", 0.8949, 0.4571, 0.0785], ["Ta", 0.2336, 0.5761, 0.6408], ["Ta", 0.2302, 0.2908, 0.6207], ["Mg", 0.0166, 0.9336, 0.6311], ["O", 0.416, 0.0874, 0.7542], ["Ta", 0.5503, 0.1298, 0.6671], ["O", 0.9577, 0.3118, 0.2517], ["O", 0.4677, 0.3038, 0.39], ["O", 0.7459, 0.0992, 0.9544], ["O", 0.2369, 0.0553, 0.9853], ["O", 0.2659, 0.4329, 0.4972], ["O", 0.6475, 0.0061, 0.708], ["O", 0.504, 0.6583, 0.8706], ["O", 0.197, 0.1726, 0.3034], ["O", 0.554, 0.1536, 0.2436], ["O", 0.9789, 0.0267, 0.4829], ["O", 0.2118, 0.6613, 0.4909], ["O", 0.7428, 0.0774, 0.3702], ["O", 0.4141, 0.5207, 0.1643], ["O", 0.0096, 0.7873, 0.8841], ["Ta", 0.9731, 0.7948, 0.0428], ["O", 0.6013, 0.4598, 0.5676], ["O", 0.5193, 0.0888, 0.5015], ["Ta", 0.1143, 0.2868, 0.2009], ["Ta", 0.7435, 0.8453, 0.7194], ["O", 0.1933, 0.9064, 0.5416], ["O", 0.7871, 0.1884, 0.1573], ["O", 0.7193, 0.8196, 0.875], ["O", 0.1454, 0.9427, 0.3223], ["O", 0.8535, 0.2837, 0.732], ["O", 0.2166, 0.5077, 0.9919], ["O", 0.3476, 0.8598, 0.7662], ["O", 0.5086, 0.5504, 0.3799], ["O", 0.8845, 0.9291, 0.058], ["O", 0.1356, 0.9824, 0.763], ["O", 0.077, 0.2974, 0.5728], ["Mg", 0.594, 0.3361, 0.9221], ["Mg", 0.7314, 0.5605, 0.0727], ["O", 0.8326, 0.467, 0.5887], ["O", 0.0401, 0.5576, 0.6184], ["O", 0.2082, 0.4356, 0.723], ["O", 0.8605, 0.7134, 0.6818], ["Mg", 0.4747, 0.9054, 0.1841], ["O", 0.4386, 0.3987, 0.9351], ["Mg", 0.1416, 0.5449, 0.3659], ["Mg", 0.7102, 0.8276, 0.0486], ["Ta", 0.7183, 0.3643, 0.6771], ["Mg", 0.1436, 0.0784, 0.4442], ["O", 0.4185, 0.308, 0.6202], ["O", 0.2727, 0.7494, 0.9648], ["O", 0.1754, 0.6888, 0.742], ["O", 0.989, 0.7864, 0.5085], ["Mg", 0.9029, 0.0993, 0.0529], ["O", 0.2538, 0.135, 0.5642], ["O", 0.3005, 0.277, 0.1287], ["Ta", 0.7985, 0.3593, 0.1949], ["Ta", 0.4156, 0.7887, 0.8971], ["O", 0.6837, 0.3816, 0.0701]]}, "structure_after_r2scan": {"lattice_angstrom": [[11.468, -0.154, 0.279], [-0.154, 11.113, -0.539], [0.279, -0.539, 11.188]], "sites_fractional": [["Mg", 0.6969, 0.4889, 0.4112], ["O", 0.7873, 0.5056, 0.2408], ["O", 0.1391, 0.437, 0.2152], ["Mg", 0.0043, 0.6564, 0.7888], ["O", 0.0514, 0.1226, 0.0861], ["O", 0.9652, 0.1653, 0.8851], ["O", 0.8628, 0.99, 0.7132], ["Ta", 0.3021, 0.4085, 0.0798], ["O", 0.5572, 0.7872, 0.3354], ["O", 0.6679, 0.2329, 0.559], ["O", 0.5921, 0.6281, 0.11], ["O", 0.989, 0.6158, 0.1188], ["O", 0.4941, 0.0056, 0.9317], ["O", 0.8956, 0.8201, 0.2604], ["Ta", 0.8659, 0.9337, 0.4023], ["Mg", 0.2851, 0.991, 0.6672], ["Ta", 0.187, 0.0228, 0.1755], ["O", 0.345, 0.0218, 0.2017], ["Mg", 0.9074, 0.6367, 0.2861], ["Ta", 0.1387, 0.8091, 0.4238], ["O", 0.6432, 0.4768, 0.8039], ["Mg", 0.3965, 0.1542, 0.9299], ["Mg", 0.1756, 0.8407, 0.8684], ["O", 0.3991, 0.5806, 0.6356], ["Ta", 0.6361, 0.1613, 0.3864], ["O", 0.1446, 0.3224, 0.0116], ["O", 0.1106, 0.8774, 0.1209], ["O", 0.7584, 0.879, 0.5081], ["O", 0.0019, 0.4992, 0.8699], ["Ta", 0.0521, 0.4858, 0.0203], ["Ta", 0.444, 0.4268, 0.4844], ["O", 0.2206, 0.2231, 0.8082], ["O", 0.6366, 0.7359, 0.6443], ["O", 0.7817, 0.6453, 0.4375], ["Mg", 0.6409, 0.7466, 0.472], ["Mg", 0.5514, 0.6051, 0.7219], ["O", 0.5185, 0.1994, 0.0592], ["Ta", 0.9108, 0.6132, 0.5372], ["O", 0.5922, 0.9039, 0.0915], ["O", 0.7026, 0.316, 0.3387], ["O", 0.6243, 0.2443, 0.7768], ["Ta", 0.121, 0.1362, 0.9105], ["Mg", 0.0095, 0.3895, 0.6906], ["O", 0.9981, 0.5547, 0.4001], ["O", 0.3848, 0.7571, 0.1993], ["Mg", 0.2329, 0.7249, 0.1223], ["Mg", 0.4242, 0.1934, 0.2232], ["Ta", 0.6209, 0.067, 0.0525], ["Ta", 0.4917, 0.6482, 0.243], ["O", 0.8052, 0.6996, 0.0345], ["Mg", 0.8198, 0.1507, 0.7884], ["O", 0.1632, 0.7002, 0.283], ["O", 0.9446, 0.3606, 0.0843], ["Ta", 0.2355, 0.5852, 0.6353], ["Ta", 0.2505, 0.2666, 0.6502], ["Mg", 0.0168, 0.95, 0.6529], ["O", 0.4095, 0.1137, 0.7405], ["Ta", 0.5553, 0.1219, 0.66], ["O", 0.9339, 0.2882, 0.2814], ["O", 0.4785, 0.2899, 0.3763], ["O", 0.7294, 0.0917, 0.9294], ["O", 0.2453, 0.0695, 0.9989], ["O", 0.2843, 0.455, 0.4624], ["O", 0.6304, 0.9906, 0.6974], ["O", 0.5189, 0.7129, 0.8777], ["O", 0.1313, 0.1613, 0.2915], ["O", 0.5618, 0.0869, 0.2488], ["O", 0.9758, 0.0246, 0.4889], ["O", 0.2109, 0.6735, 0.4967], ["O", 0.7683, 0.0615, 0.3636], ["O", 0.3804, 0.5108, 0.1944], ["O", 0.021, 0.777, 0.9238], ["Ta", 0.9355, 0.8013, 0.0725], ["O", 0.5966, 0.4592, 0.5669], ["O", 0.5313, 0.0728, 0.4905], ["Ta", 0.0739, 0.2799, 0.1918], ["Ta", 0.751, 0.8547, 0.7098], ["O", 0.1684, 0.899, 0.574], ["O", 0.7551, 0.1668, 0.1422], ["O", 0.7242, 0.8376, 0.8642], ["O", 0.1651, 0.9497, 0.3382], ["O", 0.8493, 0.3127, 0.7239], ["O", 0.2123, 0.5488, 0.0257], ["O", 0.3529, 0.8675, 0.7549], ["O", 0.5282, 0.5516, 0.3805], ["O", 0.8699, 0.9429, 0.0633], ["O", 0.1261, 0.9934, 0.7992], ["O", 0.0983, 0.2629, 0.5851], ["Mg", 0.5871, 0.3497, 0.9338], ["Mg", 0.7409, 0.551, 0.0848], ["O", 0.8174, 0.4756, 0.5785], ["O", 0.0343, 0.5539, 0.6321], ["O", 0.2048, 0.4357, 0.704], ["O", 0.8892, 0.7389, 0.6803], ["Mg", 0.4813, 0.9129, 0.2376], ["O", 0.4084, 0.357, 0.9565], ["Mg", 0.172, 0.5438, 0.3594], ["Mg", 0.6511, 0.7584, 0.9964], ["Ta", 0.7092, 0.3766, 0.6742], ["Mg", 0.1232, 0.1144, 0.4589], ["O", 0.408, 0.3223, 0.6121], ["O", 0.2972, 0.8118, 0.9828], ["O", 0.1812, 0.6926, 0.7583], ["O", 0.9785, 0.7872, 0.4658], ["Mg", 0.8784, 0.102, 0.0228], ["O", 0.2648, 0.118, 0.5546], ["O", 0.2893, 0.2684, 0.1618], ["Ta", 0.7964, 0.3335, 0.1863], ["Ta", 0.4285, 0.8493, 0.8904], ["O", 0.7106, 0.3791, 0.0517]]}, "run_times": ["r²SCAN and HSE06 on the channel's crystal in our DFT code (8 atoms): 40 s on 16 vCPUs (AMD EPYC).", "melt, quench and vibrations of the glass with PET-MAD, 6 runs (110 atoms): 1,496 to 3,610 s each on 4 vCPUs (AMD EPYC).", "r²SCAN relaxation of the glass in our DFT code, 6 runs (110 atoms): 138 to 618 s each on 16 vCPUs (AMD EPYC, Intel Xeon).", "levels of the glass in our DFT code, once with HSE06 and twice with dielectric-dependent PBE0, 6 runs (110 atoms): 251 to 332 s each on 16 vCPUs (AMD EPYC).", "melt and quench of the insulator on the channel with PET-MAD, 10 runs (225 atoms): 567 to 3,404 s each on 16 vCPUs (AMD EPYC, Intel Xeon).", "r²SCAN relaxation of the stack in our DFT code, 10 runs (225 atoms): 135 to 508 s each on 16 vCPUs (AMD EPYC, Intel Xeon)."]}